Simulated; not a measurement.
{"formula": "MgNi2Al3", "space_group": "P4/mmm", "property": "relaxed structure and formation energy", "method": {"name": "r²SCAN", "program": "dft", "known_error": "On alloys and other crystals with few anions or none in our tests, it missed measured formation enthalpies by 0.05 eV per atom and volumes by 1.5% on average. Its competing phases and elements may have used any of our builds. Put on one zero, their energies agreed within 0.13 meV per atom in nine of ten, but about one magnetic run in fifty ended in another state."}, "notes": ["A learned potential took the relaxation's first steps, and DFT finished it. No distortion of lower symmetry was looked for, except any that an order of spins or orbitals brings, so the crystal may be unstable against one.", "The hull is built from a list of measured and predicted phases of these elements, in the same method. Most of those were relaxed by a learned potential and then loosely by DFT, which in a few left the potential's cell as it was.", "In our tests the cohesive energies of 22 transition metals missed by 0.4 eV per atom on average, and a compound carries its elements' errors in proportion.", "The states at the Fermi level are averaged over about 0.1 eV.", "A label such as Al1 counts that element's sites, in the structure's order.", "The formation energy is relative to hcp Mg, ferromagnetic fcc Ni and fcc Al.", "Our list of phases has no other structure of this formula, so none was compared."], "structure": {"cell": {"a": 2.847, "c": 10.354}, "sites": [["Mg", "1a", 0, 0, 0], ["Ni", "2g", 0, 0, 0.3614], ["Al", "1d", 0.5, 0.5, 0.5], ["Al", "2h", 0.5, 0.5, 0.2198]], "relaxed_in": "r²SCAN", "before_relaxation": {"source": "a calculated one from the Alexandria database", "space_group": "P4/mmm", "cell": {"a": 2.889, "c": 10.32}, "sites": [["Mg", "1a", 0, 0, 0], ["Ni", "2g", 0, 0, 0.3612], ["Al", "1d", 0.5, 0.5, 0.5], ["Al", "2h", 0.5, 0.5, 0.2187]]}}, "values": {"formation_energy_eV_per_atom": -0.428, "energy_above_hull_meV_per_atom": 105, "cohesive_energy_eV_per_atom": 4.06, "band_gap_eV": 0.0, "states_at_fermi_level_per_eV_per_atom": 0.35, "unenhanced_sommerfeld_coefficient_mJ_per_K2_per_mol_of_atoms": 0.83, "density_g_per_cm3": 4.41, "volume_Å3_per_atom": 13.98, "magnetic_order": "none", "dimensions_of_bonding": 3, "is_polar": false, "nearest_neighbours_Å": {"Ni–Al": 2.47, "Mg–Mg": 2.85}, "neighbours": {"Mg": "4 Mg at 2.85 Å and 8 Al at 3.04 Å [cuboctahedron]", "Ni": "8 Al (4 at 2.47 and 4 at 2.49 Å) and 5 Ni (4 at 2.85 and 1 at 2.87 Å)", "Al1": "8 Ni at 2.47 Å and 6 Al (4 at 2.85 and 2 at 2.90 Å)", "Al2": "4 Ni at 2.49 Å, 5 Al (4 at 2.85 and 1 at 2.90 Å) and 4 Mg at 3.04 Å"}, "shortest_distances_of_other_pairs_Å": {"Mg–Ni": 3.74}, "lowest_mixture_of_other_formulas": [{"formula": "Ni2Al3", "space_group": "P-3m1", "share_of_atoms": 0.833, "formation_energy_eV_per_atom": -0.64, "structure_is_from": "the Materials Project"}, {"formula": "Mg", "share_of_atoms": 0.167}], "energy_above_that_mixture_meV_per_atom": 105}, "notes_on_the_results": {"notes": ["No lower state came from starting with parallel spins."]}, "run_times": {"relaxation_and_ground_state": ["The learned potential PET-OMat, first guess at the structure, which DFT may not use (6 atoms): 12 s on 4 vCPUs (AMD EPYC).", "r²SCAN single point, 5 runs (6 atoms): from 8 s (128 k-points, spin-polarised) to 15 s (392 k-points, spin-polarised, light settings) on 4 vCPUs (Intel Xeon), summing to 58 s.", "r²SCAN relaxation (6 atoms, 486 k-points, 5 steps): 17 s on 4 vCPUs (Intel Xeon).", "r²SCAN relaxation (6 atoms, 1,014 k-points, 4 steps): 9 s on 16 vCPUs (Intel Xeon).", "r²SCAN single point with band energies (6 atoms, 512 k-points, bands at 256 k-points): 16 s on 4 vCPUs (Intel Xeon).", "Together these used 9.3 vCPU-minutes."]}}